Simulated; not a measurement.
{"formula": "NaLaMgWO6", "space_group": "C2/m", "property": "electronic permittivity and Born charges", "method": {"name": "HSE06 perturbation theory, with the ions held, on the structure from r²SCAN", "program": "dft", "known_error": "In our tests of HSE06 on 19 crystals without moments, the electronic permittivity was typically 2% from the measured one, and at worst 35% too low."}, "notes": ["The indices and the reflectance, at normal incidence, hold well below the gap and above the vibrations, and the polarisability is by Clausius and Mossotti's relation. A single permittivity is a mean over directions, and the single index and the reflectance follow from the mean electronic permittivity. The principal indices are listed lowest first, and the birefringence is their spread.", "Tensors have x along a and y in the plane of a and b, and a Born tensor is that of the atom at its site's listed position, with a row for each direction of the field. An element's sites are numbered in the structure's order.", "The values leave out spin–orbit coupling.", "The remaining notes are on the crystal's structure and ground state.", "In a wide-gap oxide of Ti, V, Nb, Ta, Mo or W, the gap in r²SCAN is typically 0 to 15% below the measured edge of absorption, by our tests."], "caution": "Some of these results are doubtful; see the notes after them.", "structure": {"cell": {"a": 7.768, "b": 7.857, "c": 7.874, "beta": 90.13}, "sites": [["Na", "4g", 0, 0.248, 0], ["La", "4h", 0, 0.2469, 0.5], ["Mg", "4i", 0.252, 0, 0.7547], ["W", "4i", 0.2486, 0, 0.2331], ["O", "4i", 0.0101, 0, 0.2062], ["O", "4i", 0.1969, 0, 0.4941], ["O", "4i", 0.3027, 0, 0.009], ["O", "4i", 0.4902, 0, 0.3083], ["O", "8j", 0.2517, 0.2406, 0.2671]], "relaxed_in": "r²SCAN", "starting_structure": "a measured one from the Crystallography Open Database"}, "values": {"electronic_permittivity": 3.88, "refractive_index": 1.97, "principal_refractive_indices": [1.921, 1.987, 2.004], "birefringence": 0.083, "reflectance_below_the_gap": 0.107, "electronic_polarisability_Å3_per_formula_unit": 14.1, "electronic_permittivity_tensor": [[3.95, 0, -0.01], [0, 4.02, 0], [-0.01, 0, 3.69]], "born_charges_e": [{"site": "Na", "mean": 1.2, "tensor": [[1.13, 0, 0.09], [0, 1.15, 0], [-0.06, 0, 1.33]]}, {"site": "La", "mean": 4.03, "tensor": [[4.14, 0, 0.04], [0, 4.68, 0], [-0.1, 0, 3.27]]}, {"site": "Mg", "mean": 2.7, "tensor": [[2.69, 0, -0.22], [0, 2.73, 0], [0.23, 0, 2.68]]}, {"site": "W", "mean": 6.3, "tensor": [[6.53, 0, -0.13], [0, 6.38, 0], [0.03, 0, 5.98]]}, {"site": "O1", "mean": -2.23, "tensor": [[-3.65, 0, -0.12], [0, -1.54, 0], [-0.38, 0, -1.5]]}, {"site": "O2", "mean": -2.5, "tensor": [[-2.3, 0, 0.52], [0, -2.59, 0], [0.36, 0, -2.61]]}, {"site": "O3", "mean": -2.17, "tensor": [[-1.35, 0, 0.51], [0, -1.19, 0], [0.64, 0, -3.98]]}, {"site": "O4", "mean": -2.54, "tensor": [[-3.47, 0, -0.77], [0, -2.31, 0], [-0.52, 0, -1.84]]}, {"site": "O5", "mean": -2.39, "tensor": [[-1.86, -0.19, 0.04], [-0.04, -3.66, -0.51], [-0.1, -0.26, -1.66]]}]}, "ground_state": {"method": "r²SCAN", "program": "dft", "energy_above_hull_meV_per_atom": 0, "magnetic_order": "none"}, "notes_on_the_results": {"notes": ["The structure's stability wasn't tested in HSE06. In r²SCAN a vibration at Γ is imaginary, at 53i cm⁻¹."]}, "run_times": {"this_property": ["HSE06 single point (20 atoms, 16 k-points): 10 s on 16 vCPUs (AMD EPYC).", "HSE06 DFPT permittivity and Born charges with their ground state (20 atoms, 16 k-points, further k-points of its own for the field's response): 54 s on 16 vCPUs (AMD EPYC).", "Together these used 17 vCPU-minutes."]}}